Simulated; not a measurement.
{"material": "amorphous Hf₀.₇Nb₀.₃O₁.₅₆N₀.₃₉ on GaN", "family": "amorphous insulators on GaN and silicon carbide", "design": {"channel": "GaN", "host": "Hf", "guest": "Nb", "share": 0.3, "nitrogen": 0.2}, "what": "one cell of amorphous Hf₀.₇Nb₀.₃O₁.₅₆N₀.₃₉", "formula": "Hf24Nb10N14O52", "method": "Quenched from the melt with the learned potential PET-MAD, which also gave the vibrations, and relaxed with its cell in r²SCAN (our DFT code). The gap with vibrations is from one snapshot, so its difference from the gap at rest is noisy. A gap is at Γ. It passes over one filled level for every 20 anions, and up to as many empty ones that are spread over fewer than ten atoms. The optical permittivity is from r²SCAN in VASP.", "check_against_measurements": {"summary": "Barriers for holes were compared with 18 photoemission values from three groups, mostly of simple oxides on GaN. A change of insulator within one group's values was 0.63 eV off, against 1.03 eV for predicting no change, but among the metal oxides alone it was hardly better than predicting no change. Barriers for electrons failed the same check (1.6 eV off, no better than no change), and oxynitrides, the interface's own dipole and the other properties are unchecked.", "properties": {"barrier for holes": {"bar": "missed, with an error in a change of 0.63 eV, where 0.5 was allowed and predicting no change gives 1.03", "least_change_taken_as_resolved": "0.65 eV"}}, "failed": {"barrier for electrons": "an error in a change of 1.63 eV, against a bar of 0.50 and 1.60 for predicting no change"}}, "known_limit": "Against 12 measured cases on GaN and SiC, ten of this method's conduction edges were within about 0.8 eV, as often high as low. MgO's was about 3 eV too low, and that of an oxide of Al and Ti 1.5 eV too high. So a change in the barrier for electrons between insulators was no better than predicting none.", "caveats": ["By our own rule, a cell is partly crystallised if its cations' strongest Bragg peak is over half a perfect crystal's. Glassy ones have 0.15 to 0.4 of it, and some lie between.", "The hybrid's gaps of these glasses can miss those of real films by about 2 eV either way. Silica's is 9.9 eV against a measured 8.9 (Afanas'ev and Stesmans, 2000), and MgO's barriers on GaN are 2.3 eV for holes and 0.1 for electrons, against a measured 1.2 and 2.8 (Supardan and colleagues, 2019)."], "quench_ps": 13.8, "partly_crystallised": false, "density_g_cm3": 8.108, "optical_permittivity_zz": 4.998, "gap_ev": {"r2scan": 3.242, "hse06": 4.114, "dielectric_dependent_pbe0": 4.466, "dielectric_dependent_pbe0_with_vibrations": 4.008}, "cations": {"Hf": {"anions_around": 6.458, "median_bond_angstrom": 2.116}, "Nb": {"anions_around": 5.9, "median_bond_angstrom": 2.014}}, "largest_force_left_ev_angstrom": 0.047, "structure_from_learned_potential": {"lattice_angstrom": [[10.84, 0.0, 0.0], [0.0, 10.84, 0.0], [0.0, 0.0, 10.84]], "sites_fractional": [["Hf", 0.2524, 0.5339, 0.1429], ["O", 0.1432, 0.5889, 0.2915], ["N", 0.4486, 0.1838, 0.9589], ["O", 0.9511, 0.1236, 0.804], ["Hf", 0.8103, 0.4269, 0.6792], ["Hf", 0.893, 0.6574, 0.9789], ["Nb", 0.2916, 0.6528, 0.6942], ["Hf", 0.6498, 0.0151, 0.1742], ["O", 0.1025, 0.6157, 0.6695], ["N", 0.5143, 0.3886, 0.5022], ["O", 0.2856, 0.034, 0.4904], ["Hf", 0.7835, 0.5644, 0.3439], ["N", 0.2006, 0.3277, 0.4807], ["O", 0.1585, 0.8747, 0.1951], ["N", 0.587, 0.8887, 0.5883], ["Nb", 0.6058, 0.1748, 0.8833], ["Hf", 0.3407, 0.9414, 0.1939], ["N", 0.9105, 0.5338, 0.7986], ["Hf", 0.5619, 0.5583, 0.5753], ["O", 0.9307, 0.2573, 0.0663], ["O", 0.0114, 0.9839, 0.9966], ["O", 0.6729, 0.0586, 0.9913], ["O", 0.5066, 0.6083, 0.9907], ["O", 0.8006, 0.788, 0.8846], ["Nb", 0.8652, 0.1149, 0.3517], ["Hf", 0.1438, 0.8291, 0.0136], ["O", 0.0848, 0.7786, 0.4238], ["O", 0.773, 0.5162, 0.0164], ["Nb", 0.1726, 0.9602, 0.6284], ["Hf", 0.0392, 0.169, 0.9575], ["Hf", 0.1567, 0.1476, 0.3922], ["O", 0.271, 0.6963, 0.0625], ["O", 0.8616, 0.7402, 0.3927], ["O", 0.0895, 0.3334, 0.8414], ["Hf", 0.7875, 0.347, 0.1331], ["Hf", 0.5256, 0.7099, 0.2604], ["O", 0.0309, 0.7569, 0.8816], ["Hf", 0.8493, 0.1427, 0.6458], ["O", 0.2843, 0.2132, 0.7446], ["N", 0.7738, 0.9917, 0.7465], ["Hf", 0.9432, 0.922, 0.8282], ["N", 0.0764, 0.1069, 0.578], ["O", 0.3407, 0.9597, 0.7038], ["O", 0.5207, 0.1072, 0.7406], ["O", 0.6826, 0.4115, 0.2866], ["Nb", 0.2571, 0.7, 0.4003], ["Hf", 0.4262, 0.7707, 0.9548], ["O", 0.2729, 0.7456, 0.8354], ["O", 0.8168, 0.0137, 0.4973], ["N", 0.7318, 0.1767, 0.2376], ["O", 0.1458, 0.9949, 0.8029], ["O", 0.6611, 0.5297, 0.7434], ["Nb", 0.6802, 0.8501, 0.7385], ["O", 0.2522, 0.7839, 0.5732], ["O", 0.6571, 0.3183, 0.9944], ["Hf", 0.3594, 0.2288, 0.1352], ["Hf", 0.3296, 0.0588, 0.8639], ["O", 0.7346, 0.2648, 0.7456], ["O", 0.6072, 0.6746, 0.436], ["O", 0.9725, 0.5313, 0.4667], ["O", 0.7428, 0.5041, 0.525], ["N", 0.913, 0.467, 0.2335], ["O", 0.6944, 0.6568, 0.2142], ["O", 0.7674, 0.2381, 0.484], ["O", 0.2545, 0.1097, 0.235], ["O", 0.4647, 0.6527, 0.7054], ["Hf", 0.9702, 0.7053, 0.5615], ["O", 0.0161, 0.8666, 0.6536], ["Hf", 0.6147, 0.4892, 0.9167], ["Hf", 0.131, 0.2746, 0.6455], ["O", 0.7941, 0.7545, 0.6197], ["Hf", 0.7146, 0.8556, 0.4494], ["N", 0.0192, 0.0335, 0.3262], ["Hf", 0.9864, 0.8529, 0.2761], ["O", 0.812, 0.9465, 0.2646], ["N", 0.2652, 0.4809, 0.7695], ["O", 0.3361, 0.4008, 0.0327], ["Nb", 0.332, 0.3445, 0.8599], ["O", 0.5465, 0.8604, 0.853], ["O", 0.4944, 0.3748, 0.8189], ["Nb", 0.6119, 0.2812, 0.4008], ["O", 0.4964, 0.8335, 0.119], ["O", 0.9501, 0.3152, 0.6332], ["O", 0.4531, 0.3034, 0.28], ["N", 0.3606, 0.8135, 0.3367], ["O", 0.0763, 0.5461, 0.0013], ["O", 0.5953, 0.8908, 0.3156], ["N", 0.3085, 0.9326, 0.0017], ["Hf", 0.3524, 0.4154, 0.3949], ["O", 0.2079, 0.3663, 0.2387], ["O", 0.9884, 0.2601, 0.3584], ["Hf", 0.4659, 0.0274, 0.5789], ["O", 0.4758, 0.0781, 0.1785], ["O", 0.9671, 0.7554, 0.1168], ["N", 0.3833, 0.5717, 0.2752], ["Nb", 0.0784, 0.5108, 0.8326], ["O", 0.3433, 0.5767, 0.5128], ["O", 0.5398, 0.1292, 0.4441], ["Nb", 0.0435, 0.4333, 0.3386], ["O", 0.2227, 0.1875, 0.9839]]}, "structure_after_r2scan": {"lattice_angstrom": [[10.833, 0.038, 0.187], [0.038, 10.938, 0.259], [0.187, 0.259, 10.795]], "sites_fractional": [["Hf", 0.3023, 0.5341, 0.1434], ["O", 0.1725, 0.5807, 0.2969], ["N", 0.4412, 0.1755, 0.962], ["O", 0.9469, 0.1218, 0.803], ["Hf", 0.8051, 0.4198, 0.6647], ["Hf", 0.8716, 0.6685, 0.0207], ["Nb", 0.295, 0.6559, 0.7035], ["Hf", 0.6616, 0.0283, 0.1757], ["O", 0.1217, 0.6136, 0.6596], ["N", 0.5182, 0.3876, 0.5039], ["O", 0.2878, 0.0311, 0.4885], ["Hf", 0.7997, 0.5699, 0.3387], ["N", 0.201, 0.3219, 0.4803], ["O", 0.1646, 0.8736, 0.2073], ["N", 0.5843, 0.89, 0.5899], ["Nb", 0.5981, 0.1771, 0.8791], ["Hf", 0.3448, 0.9409, 0.1936], ["N", 0.9149, 0.5492, 0.7257], ["Hf", 0.5614, 0.5568, 0.5719], ["O", 0.9226, 0.2611, 0.0604], ["O", 0.0033, 0.9882, 0.0043], ["O", 0.6761, 0.0657, 0.9897], ["O", 0.483, 0.6, 0.0045], ["O", 0.7916, 0.7867, 0.8965], ["Nb", 0.8708, 0.122, 0.3495], ["Hf", 0.1329, 0.8334, 0.0269], ["O", 0.0906, 0.7656, 0.4329], ["O", 0.7549, 0.5177, 0.0019], ["Nb", 0.171, 0.9516, 0.6328], ["Hf", 0.0297, 0.1697, 0.9544], ["Hf", 0.16, 0.1467, 0.3911], ["O", 0.2496, 0.6873, 0.059], ["O", 0.8638, 0.7426, 0.4027], ["O", 0.0647, 0.3361, 0.8259], ["Hf", 0.783, 0.3582, 0.124], ["Hf", 0.5439, 0.7132, 0.2549], ["O", 0.0187, 0.7619, 0.9058], ["Hf", 0.8462, 0.1374, 0.6438], ["O", 0.2781, 0.2229, 0.7444], ["N", 0.7745, 0.986, 0.7465], ["Hf", 0.9391, 0.9206, 0.8354], ["N", 0.074, 0.0974, 0.5783], ["O", 0.3348, 0.9668, 0.7081], ["O", 0.5151, 0.1038, 0.7438], ["O", 0.6915, 0.4232, 0.2828], ["Nb", 0.2642, 0.6987, 0.4064], ["Hf", 0.4151, 0.771, 0.9582], ["O", 0.2726, 0.7567, 0.8313], ["O", 0.8164, 0.0154, 0.4961], ["N", 0.7334, 0.1868, 0.2377], ["O", 0.1377, 0.9878, 0.8064], ["O", 0.6581, 0.5159, 0.74], ["Nb", 0.6794, 0.8479, 0.7411], ["O", 0.264, 0.7887, 0.5758], ["O", 0.6454, 0.319, 0.9955], ["Hf", 0.3704, 0.2285, 0.1435], ["Hf", 0.3235, 0.0632, 0.8648], ["O", 0.7287, 0.2556, 0.7428], ["O", 0.6176, 0.6763, 0.4292], ["O", 0.9719, 0.5295, 0.4491], ["O", 0.7411, 0.501, 0.5141], ["N", 0.9238, 0.4773, 0.2167], ["O", 0.7256, 0.6711, 0.1925], ["O", 0.772, 0.2391, 0.4781], ["O", 0.2559, 0.1089, 0.2317], ["O", 0.4685, 0.6433, 0.7106], ["Hf", 0.9624, 0.6887, 0.5783], ["O", 0.0158, 0.8518, 0.6631], ["Hf", 0.5952, 0.485, 0.9155], ["Hf", 0.1214, 0.2625, 0.6438], ["O", 0.7847, 0.7546, 0.6237], ["Hf", 0.7154, 0.8596, 0.4511], ["N", 0.0245, 0.036, 0.3332], ["Hf", 0.9942, 0.8572, 0.2937], ["O", 0.8208, 0.9586, 0.2671], ["N", 0.2556, 0.4958, 0.8097], ["O", 0.3617, 0.3921, 0.0346], ["Nb", 0.3235, 0.3439, 0.8648], ["O", 0.5388, 0.8533, 0.8519], ["O", 0.4882, 0.3663, 0.8137], ["Nb", 0.6165, 0.2853, 0.3983], ["O", 0.4908, 0.8285, 0.1148], ["O", 0.9438, 0.3054, 0.6219], ["O", 0.4602, 0.302, 0.2854], ["N", 0.3714, 0.8072, 0.3354], ["O", 0.0085, 0.5408, 0.9789], ["O", 0.6063, 0.8883, 0.3068], ["N", 0.3036, 0.9311, 0.0048], ["Hf", 0.3576, 0.4154, 0.4032], ["O", 0.2268, 0.3718, 0.2332], ["O", 0.9964, 0.2636, 0.347], ["Hf", 0.4644, 0.0282, 0.5806], ["O", 0.4822, 0.0751, 0.1846], ["O", 0.9715, 0.7608, 0.1405], ["N", 0.4147, 0.5692, 0.2794], ["Nb", 0.0575, 0.5104, 0.819], ["O", 0.3506, 0.5738, 0.5202], ["O", 0.5492, 0.1313, 0.4475], ["Nb", 0.0515, 0.4378, 0.3232], ["O", 0.2126, 0.1983, 0.976]]}, "run_times": ["r²SCAN and HSE06 on the channel's crystal in our DFT code (4 atoms): 11 s on 16 vCPUs (Intel Xeon).", "melt, quench and vibrations of the glass with PET-MAD, 6 runs (100 atoms): 852 to 2,712 s each on 4 vCPUs (AMD EPYC, Intel Xeon).", "r²SCAN relaxation of the glass in our DFT code, 6 runs (100 atoms): 165 to 1,984 s each on 16 vCPUs (AMD EPYC, Intel Xeon).", "levels of the glass in our DFT code, once with HSE06 and twice with dielectric-dependent PBE0, 6 runs (100 atoms): 348 to 822 s each on 16 vCPUs (AMD EPYC, Intel Xeon).", "melt and quench of the insulator on the channel with PET-MAD, 10 runs (283 atoms): 808 to 1,957 s each on 16 vCPUs (AMD EPYC, Intel Xeon).", "r²SCAN relaxation of the stack in our DFT code, 10 runs (373 atoms): 467 to 1,221 s each on 16 vCPUs (Intel Xeon)."]}